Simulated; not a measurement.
{"formula": "Rb3AcU2Te6", "space_group": "C2/m", "property": "Bader charges", "method": {"name": "r²SCAN+rVV10, with Bader's analysis of the density", "program": "our DFT code", "known_error": "In our tests on over 100 crystals, our DFT code's and VASP's mean charges of an element differed by 0.01 e in the median, and by about 0.3 e at most, in perchlorates, where our DFT code's match a calculation with all the electrons."}, "notes": ["A Bader charge is not an oxidation state: in a salt it's usually smaller, and in an alloy it also counts how the atoms share the space.", "Our own script averages the atoms' charges, and gives any maximum of the density on a bond between two like atoms of a non-metal or metalloid to those atoms.", "The values leave out spin–orbit coupling.", "The remaining notes are on the crystal's structure and ground state.", "A partly filled 5f shell has several states in r²SCAN, and a calculation can end in one that is up to 0.1 eV per atom above the lowest, with another gap and another ranking of the magnetic orders.", "The ground state's moments on uranium are the spins alone, without the orbital moments that spin–orbit coupling brings. The real moments on uranium, and their order, may be quite different, or they may vanish.", "The ground state's two gaps alone don't show whether spin–orbit coupling has inverted the bands.", "With spin–orbit coupling a gap in r²SCAN+rVV10 is usually too narrow, unless the bands are inverted, so it needn't be nearer the real one than the gap without.", "r²SCAN+rVV10 can choose the wrong magnetic order, or give one to a crystal that really has none."], "caution": "The crystal's structure or ground state is in some doubt; see the notes after the results.", "structure": {"cell": {"a": 8.148, "b": 14.113, "c": 8.869, "beta": 107.86}, "sites": [["Rb", "2a", 0, 0, 0], ["Rb", "4g", 0, 0.3365, 0], ["Ac", "2d", 0, 0.5, 0.5], ["U", "4h", 0, 0.1671, 0.5], ["Te", "4i", 0.2255, 0, 0.7099], ["Te", "8j", 0.2428, 0.3278, 0.7111]], "relaxed_in": "r²SCAN+rVV10", "starting_structure": "a calculated one from the Alexandria database"}, "values": {"mean_charges_e": {"Rb": 0.78, "Ac": 1.91, "U": 1.73, "Te": -1.29}, "mean_basin_volumes_Å3": {"Rb": 30.2, "Ac": 27.6, "U": 25.1, "Te": 52.8}}, "ground_state": {"method": "r²SCAN+rVV10", "program": "our DFT code", "energy_above_hull_meV_per_atom": 4, "magnetic_order": "ferromagnetic", "kind_of_order_is_decided_in_this_method": false}, "notes_on_the_results": {"notes": ["The remaining notes are on the crystal's structure and ground state.", "The magnetic order is undecided, since the lowest states are too close to rank with confidence.", "The gap depends on the order: in r²SCAN+rVV10 and on the same k-points, another state, with opposed spins and no net moment, has a gap that is 0.09 eV wider.", "In r²SCAN+rVV10, a gap as narrow as this crystal's is often half the real one, or less."]}, "run_times": {"this_property": ["Our DFT code, r²SCAN+rVV10 single point with Bader charges (12 atoms, 100 k-points, spin-polarised): 6.2 min on 16 vCPUs (Intel Xeon)."]}}